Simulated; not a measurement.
{"series": "The ions of M(iPr-fmd), in the gas", "what_changes": "the central atom, M", "about": "These values are gathered from the members' own records, and the series may have further members that aren't given here. A pair of members is compared in the methods that have both. The methods disagree on it if two put it in opposite orders, each by more than any stated margin, and it's otherwise too close to tell if one is within that margin. Signs are counted likewise. A percentage is null where the mean size is within the margin. Agreement between methods doesn't show that they're right.", "quantities": [{"quantity": "the vertical ionisation energy, in eV", "methods_and_checks": ["Single points in PySCF, in a triple-zeta basis with diffuse functions (quadruple zeta for CCSD(T)), on ωB97X-D3(BJ) structures, with a shared spin–orbit shift and, unless the value is vertical, zero-point energy. A member may never have been made. The check that follows covers only the members that are marked as within it. On 24 measured vertical ionisation energies of transition metals' compounds (d⁰ and d¹⁰ halides and oxides, metallocenes and two carbonyls), ωB97M-V is off by a mean of 0.22 eV (2.3%), which passes the limit of 5% that was set beforehand, as do its trends."], "members": [{"member": "Y(iPr-fmd)", "ωB97M-V": 5.1, "PBE0-D3(BJ)": 4.88, "r²SCAN-D4": 4.7, "B2GP-PLYP-D3(BJ)": 5.03}, {"member": "La(iPr-fmd)", "note": "The methods disagree on the spin of La(iPr-fmd): the triplet is lower in r²SCAN-D4, by up to 0.21 eV. The relaxed La(iPr-fmd) is taken as the singlet in every method.", "ωB97M-V": 4.61, "PBE0-D3(BJ)": 4.42, "r²SCAN-D4": 4.23, "B2GP-PLYP-D3(BJ)": 4.57}], "agreement": {"margin": 0.05, "all methods": {"on_each_member's_sign": {"agree": 2, "disagree": 0}, "on_each_pair's_order": {"agree": 1, "disagree": 0}}, "PBE0-D3(BJ) against ωB97M-V": {"on_each_member's_sign": {"agree": 2, "disagree": 0}, "on_each_pair's_order": {"agree": 1, "disagree": 0}, "mean_difference": -0.205, "mean_absolute_difference_as_percent_of_the_mean_size": 4.2, "mean_absolute_difference_in_changes_between_members_as_percent_of_their_mean_size": 6.1}, "r²SCAN-D4 against ωB97M-V": {"on_each_member's_sign": {"agree": 2, "disagree": 0}, "on_each_pair's_order": {"agree": 1, "disagree": 0}, "mean_difference": -0.39, "mean_absolute_difference_as_percent_of_the_mean_size": 8.0, "mean_absolute_difference_in_changes_between_members_as_percent_of_their_mean_size": 4.1}, "B2GP-PLYP-D3(BJ) against ωB97M-V": {"on_each_member's_sign": {"agree": 2, "disagree": 0}, "on_each_pair's_order": {"agree": 1, "disagree": 0}, "mean_difference": -0.055, "mean_absolute_difference_as_percent_of_the_mean_size": 1.1, "mean_absolute_difference_in_changes_between_members_as_percent_of_their_mean_size": 6.1}}}, {"quantity": "the adiabatic ionisation energy, in eV", "methods_and_checks": ["Single points in PySCF, in a triple-zeta basis with diffuse functions (quadruple zeta for CCSD(T)), on ωB97X-D3(BJ) structures, with a shared spin–orbit shift and, unless the value is vertical, zero-point energy. A member may never have been made. Each ion has the lowest form that any start reached. Other isomers weren't searched for, and may lie lower. The check that follows covers only the members that are marked as within it. On 23 measured adiabatic ionisation energies of transition metals' compounds (small oxides, carbonyls, Cp compounds and three monofluorides), ωB97M-V is off by a mean of 0.22 eV (2.9%), which passes the limit of 5% that was set beforehand, as do its trends."], "members": [{"member": "Y(iPr-fmd)", "ωB97M-V": 5.0, "PBE0-D3(BJ)": 4.75, "r²SCAN-D4": 4.58, "B2GP-PLYP-D3(BJ)": 4.91}, {"member": "La(iPr-fmd)", "note": "La(iPr-fmd)⁺ has 2 new La–C contacts at a bonding distance (3.24 Å). So this value isn't comparable with an intact ion's. The methods disagree on the spin of La(iPr-fmd): the triplet is lower in r²SCAN-D4, by up to 0.21 eV. The relaxed La(iPr-fmd) is taken as the singlet in every method.", "ωB97M-V": 4.6, "PBE0-D3(BJ)": 4.37, "r²SCAN-D4": 4.15, "B2GP-PLYP-D3(BJ)": 4.52}], "agreement": {"margin": 0.05, "all methods": {"on_each_member's_sign": {"agree": 2, "disagree": 0}, "on_each_pair's_order": {"agree": 1, "disagree": 0}}, "PBE0-D3(BJ) against ωB97M-V": {"on_each_member's_sign": {"agree": 2, "disagree": 0}, "on_each_pair's_order": {"agree": 1, "disagree": 0}, "mean_difference": -0.24, "mean_absolute_difference_as_percent_of_the_mean_size": 5.0, "mean_absolute_difference_in_changes_between_members_as_percent_of_their_mean_size": 5.0}, "r²SCAN-D4 against ωB97M-V": {"on_each_member's_sign": {"agree": 2, "disagree": 0}, "on_each_pair's_order": {"agree": 1, "disagree": 0}, "mean_difference": -0.435, "mean_absolute_difference_as_percent_of_the_mean_size": 9.1, "mean_absolute_difference_in_changes_between_members_as_percent_of_their_mean_size": 7.5}, "B2GP-PLYP-D3(BJ) against ωB97M-V": {"on_each_member's_sign": {"agree": 2, "disagree": 0}, "on_each_pair's_order": {"agree": 1, "disagree": 0}, "mean_difference": -0.085, "mean_absolute_difference_as_percent_of_the_mean_size": 1.8, "mean_absolute_difference_in_changes_between_members_as_percent_of_their_mean_size": 2.5}}}, {"quantity": "the peak of the total cross section for ionisation by electrons, in Å²", "methods_and_checks": ["The binary-encounter-Bethe (BEB) model, on PySCF's Hartree–Fock orbitals with its threshold moved to DFT's ionisation energy, or on G₀W₀'s levels from ωB97X-D3(BJ). Both have core potentials beyond Ne. On 1 measured peak cross section of a transition metal's compound, BEB on Hartree–Fock's levels is off by 0.30 Å² (2.0%), but that is too few to judge."], "members": [{"member": "Y(iPr-fmd)", "BEB on Hartree–Fock's levels": 27.3, "BEB on G₀W₀'s levels": 31.0}, {"member": "La(iPr-fmd)", "note": "The methods disagree on the spin of La(iPr-fmd): the triplet is lower in r²SCAN-D4, by up to 0.21 eV. The relaxed La(iPr-fmd) is taken as the singlet in every method.", "BEB on Hartree–Fock's levels": 29.2, "BEB on G₀W₀'s levels": 33.2}], "agreement": {"BEB on G₀W₀'s levels against BEB on Hartree–Fock's levels": {"on_each_member's_sign": {"agree": 2, "disagree": 0}, "on_each_pair's_order": {"agree": 1, "disagree": 0}, "mean_difference": 3.85, "mean_absolute_difference_as_percent_of_the_mean_size": 13.6, "mean_absolute_difference_in_changes_between_members_as_percent_of_their_mean_size": 15.8}}}, {"quantity": "the mean static electronic polarisability, in Å³", "methods_and_checks": ["ωB97M-V without its VV10 term, in PySCF, with all electrons in x2c-TZVPPall and diffuse functions. The polarisability is the electronic part alone, from the dipole in small static fields. The check that follows covers only the members that are marked as within it. On 16 measured polarisabilities (of hydrides, halides, three metallocenes and OsO4), ωB97M-V is off by a mean of 0.31 Å³ (3.6%), which passes the limit of 6% that was set beforehand, as do its trends."], "members": [{"member": "Y(iPr-fmd)", "ωB97M-V": 36.5}, {"member": "La(iPr-fmd)", "note": "The methods disagree on the spin of La(iPr-fmd): the triplet is lower in r²SCAN-D4, by up to 0.21 eV. The relaxed La(iPr-fmd) is taken as the singlet in every method.", "ωB97M-V": 45.6}]}]}